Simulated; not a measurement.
{"formula": "Yb(NO3)3", "space_group": "P2_1/c", "property": "refractive index and optical absorption", "method": {"name": "r²SCAN+rVV10 by independent particles, moved to HSE06's gap, without excitons, local fields, phonons or spin–orbit coupling", "program": "dft", "known_error": "We have no test on compounds of ytterbium, and in our tests on 54 other crystals with direct gaps over 1.2 eV, it missed the refractive index measured below the gap by 3% on average."}, "notes": ["Spin–orbit coupling, which is left out, splits a partly filled f shell, and may change the gap and this spectrum markedly.", "The onsets share the error of HSE06's gap. We have no test on such magnets, and in our tests on 44 magnetic insulators of 3d metals HSE06 missed the measured gap by 0.7 eV on average.", "Coordinates of k are in the reciprocal axes of the conventional cell.", "The remaining notes are on the crystal's structure and ground state.", "r²SCAN binds trivalent Yb too weakly, by about 0.6 eV for each Yb atom beyond its usual error, and divalent YbCl₂ by 0.4, in our tests against measurement. It also puts Yb's filled 4f levels too high, which narrows the gap of a compound of divalent Yb or closes it.", "Beside the open 4f shell of trivalent Ce, Eu or Yb, the gap in r²SCAN+rVV10 usually opens at the 4f levels, and was 4 to 8 times too narrow in our tests on five oxides.", "r²SCAN+rVV10 can choose the wrong magnetic order, or give one to a crystal that really has none."], "caution": "Some of these results are doubtful; see the notes after them.", "values": {"refractive_index_at_long_wavelengths": 1.66, "electronic_permittivity": 2.77, "refractive_index_at_589_nm": 1.69, "refractive_index_at_589_nm_by_polarisation": {"along b": 1.63, "at 43° from c": 1.66, "at 46° from a": 1.77}, "birefringence_at_long_wavelengths": 0.13, "birefringence_at_589_nm": 0.14, "abbe_number": 38, "onset_of_direct_absorption_at_1_per_μm_eV": 4.12, "onset_above_band_gap_eV": 0.02, "onset_of_direct_absorption_at_10_per_μm_eV": 4.39, "direct_absorption_at_589_nm_per_μm": 0, "efficiency_of_an_ideal_solar_cell_0.5_μm_thick_by_direct_absorption_percent": 0.0}, "structure": {"cell": {"a": 10.839, "b": 6.037, "c": 9.484, "beta": 93.08}, "sites": [["Yb", "4e", 0.2375, 0.1818, 0.211], ["N", "4e", 0.0089, 0.1137, 0.671], ["N", "4e", 0.2882, 0.731, 0.1955], ["N", "4e", 0.3826, 0.2143, 0.9692], ["O", "4e", 0.048, 0.2467, 0.5821], ["O", "4e", 0.0815, 0.0672, 0.7755], ["O", "4e", 0.0956, 0.5338, 0.8436], ["O", "4e", 0.2194, 0.6765, 0.6021], ["O", "4e", 0.2636, 0.2332, 0.9565], ["O", "4e", 0.3151, 0.5316, 0.187], ["O", "4e", 0.3311, 0.6543, 0.7962], ["O", "4e", 0.4269, 0.1526, 0.0857], ["O", "4e", 0.4419, 0.2408, 0.3669]], "relaxed_in": "r²SCAN+rVV10", "starting_structure": "a calculated one from the Materials Project"}, "ground_state": {"method": "r²SCAN+rVV10", "program": "dft", "energy_above_hull_meV_per_atom": 0, "magnetic_order": "antiferromagnetic", "kind_of_order_is_decided_in_this_method": false}, "notes_on_the_results": {"notes": ["The shift to HSE06's gap, of 3.42 eV, is probably set by d or f levels. It would then be false for the other transitions, and this spectrum far from the real one.", "Every transition is moved up by 3.42 eV, which makes the least direct gap 4.12 eV, as in HSE06. That is also its band gap, to within 0.02 eV.", "The transition across r²SCAN+rVV10's least direct gap, at the zone-boundary point k = (0.5, 0, −0.5), is forbidden or nearly so: its Kane energy 2|p|²/m is under 0.01 eV. No transition at that point up to 3.0 eV higher has a mean Kane energy of 1 eV.", "The polarisations' onsets lie close together: their spread, from where one reaches 1 per μm to where all do, is 0.01 eV.", "Up to 11 eV, the mean ε₂, smoothed by 0.1 eV, has peaks of 1.1 at 4.5 eV and 6.6 at 9.0 eV.", "The shift exceeds the gap that it corrects, so the strength of the absorption near the edge is uncertain. Where that absorption is strong, the index is uncertain too, even at long wavelengths. In a magnet one shift for all transitions is crude, and those within an ion's own shell, which colour many such crystals, are missing. Local fields would lower the index and the absorption most for light polarised perpendicular to its layers. In our tests on four layered semiconductors, that index less the one within the layers was 0.2 to 0.6 too high, so a large birefringence may be half the real one, and a small one many times too small or of the wrong sign. r²SCAN+rVV10 misplaces the f levels of Yb, so the transitions from or to them are unreliable.", "The remaining notes are on the crystal's structure and ground state.", "The magnetic order is undecided, since the lowest states are too close to rank with confidence.", "The gap depends on the order: in r²SCAN+rVV10 and on the same k-points, another state, with a net moment of 0.5 μB per formula unit, has a gap that is 0.05 eV narrower."]}, "run_times": {"this_property": ["HSE06 single point with band energies (52 atoms, 18 k-points, bands at 7 k-points, spin-polarised): 42 min on 32 vCPUs (AMD EPYC).", "r²SCAN+rVV10 single point with independent-particle optics, 2 runs (52 atoms, 72 k-points, spin-polarised): 6.3 min (1 k-point for the optics, 84 empty bands) and 1.8 h (160 empty bands, k·p interpolation between the k-points) on 16 vCPUs (AMD EPYC).", "Together these used 53 vCPU-hours."]}}